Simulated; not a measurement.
{"formula": "Ba3Pt2In9", "space_group": "Immm", "property": "optical response and colour of a metal", "method": {"name": "r²SCAN", "program": "dft", "known_error": "In our tests on 21 metals, its reflectance near 633 nm missed the measured one by 4 percentage points in the median, but by 19 to 28 in copper, TiN and AuAl₂, and in an earlier test by 38 in VN."}, "notes": ["The spectrum is that of independent particles, without local fields or spin–orbit coupling. The free electrons' damping isn't calculated, but taken as 0.1 eV. The transitions between bands are smeared by 0.1 eV, and their lifetimes, which would smooth peaks and dips, are left out.", "A reflectance is a flat surface's at normal incidence, and the colour is that of its mirror reflection in daylight. They and ε are means over polarisations. The film is free-standing and has that mean ε, and the sunlight is AM1.5G. The sphere is far smaller than the wavelength, and a value for a range is a mean over photon energy.", "The lowest plasmon is taken as the first energy at which ε₁ rises through zero with an ε₂ under 2, or under 5 if that zero is sharp. The strongest peak of energy loss can lie far higher. Over 8 eV ε₁ often grazes zero, so the plasmon can be many eV wide, and another zero could have counted. Its energy hasn't been tested against measurement."], "values": {"unscreened_plasma_energy_of_free_electrons_eV": 3.04, "least_unscreened_plasma_energy_over_polarisations_eV": 2.38, "polarisation_of_plasmon_and_onset": "along a", "lowest_plasmon_eV": 10.82, "interband_onset_eV": null, "reflectance_percent": {"450 nm": 55, "550 nm": 57, "633 nm": 58, "650 nm": 58}, "permittivity_at_633_nm": {"ε1": -3.3, "ε2": 20}, "interband_ε2": {"0.5 eV": 69, "0.75 eV": 49, "1 eV": 40, "1.25 eV": 27, "1.5 eV": 24, "2 eV": 20, "3 eV": 12, "5 eV": 5.3}, "plasmonic_quality_−ε1/ε2_at_633_nm": 0.16, "colour_CIELAB": {"L*": 80, "a*": 1, "b*": 2, "C*": 2}, "sunlight_absorbed_by_an_opaque_piece_percent": 40, "daylight_through_a_10_nm_film_percent": 24, "width_of_hyperbolic_range_eV": 0.0, "absorption_of_a_small_sphere_in_water_um2_per_um3": {"400 to 700 nm": 17, "700 to 1350 nm": 5.1}, "mean_interband_ε2_from_800_to_2500_nm": 40}, "structure": {"cell": {"a": 4.819, "b": 11.539, "c": 13.892}, "sites": [["Ba", "2a", 0, 0, 0], ["Ba", "4i", 0, 0, 0.3179], ["Pt", "4h", 0, 0.2353, 0.5], ["In", "2d", 0.5, 0, 0.5], ["In", "8l", 0, 0.2816, 0.1163], ["In", "8l", 0, 0.3595, 0.3314]], "relaxed_in": "r²SCAN", "starting_structure": "a calculated one from the Alexandria database"}, "ground_state": {"method": "r²SCAN", "program": "dft", "energy_above_hull_meV_per_atom": 92, "magnetic_order": "none"}, "notes_on_the_results": {"notes": ["The free electrons' plasma energy is 3.04 eV (3.4 along a, 3.3 along b and 2.4 along c). The plasmon is given for light polarised along a, where the crystal conducts best. That polarisation's ε₁ first rises through zero at 0.87 eV, but with an ε₂ of 31 that is too damped to count as a plasmon. The lowest zero that is sharp, or has little loss, is the plasmon at 10.82 eV.", "For light polarised along a, the ε₂ of the transitions between bands is already over 1 at 0.3 eV, the lowest energy that is looked at, so no onset is given. A clear window, in which it stays under 1 just above the plasmon, is looked for only where the plasmon lies under 5 eV.", "At 633 nm, depending on the polarisation, it reflects 56% along a, 56% along b and 61% along c, a contrast of 5 points.", "The absorption of a small sphere of it in water has no strong, clear peak between 0.5 and 5 eV, but rises to 99 μm² per μm³ by 5 eV. The sphere's plasmon needs ε₁ near −3.5 and a small ε₂.", "From 0.3 eV, the lowest energy that is looked at, to 1.87 eV, ε₁ is negative for one polarisation and positive for another, and that is the widest of several such stretches. But to count as hyperbolic it has to be larger in size than ε₂ in both, and no such range is 0.05 eV wide. Within that stretch it comes nearest at 1.40 eV, where ε is 7.9 + 22i along a, −13 + 21i along b and −4.8 + 32i along c."]}, "run_times": {"this_property": ["r²SCAN single point with independent-particle optics (14 atoms, 160 k-points, 80-point k-mesh for the optics, 225 bands, k·p interpolation between the k-points): 4.5 min on 4 vCPUs (Intel Xeon)."]}}